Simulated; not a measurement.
{"formula": "SrPd2GaSn", "space_group": "P4/nmm", "property": "Mössbauer parameters", "of": {"nucleus": "119Sn"}, "method": {"name": "r²SCAN", "program": "dft", "known_error": "In our tests its isomer shifts missed 27 measured ones by 0.12 mm/s on average, and its splittings were typically a quarter off, and too large for tin(II)."}, "notes": ["The parameters are for atoms at rest. Velocities are for the γ ray of 23.87 keV. The splitting has the sign of eQVzz, for the excited level's tabulated quadrupole moment Q of −132 mb (Stone, IAEA, INDC(NDS)-0833, 2021).", "The isomer shift is against CaSnO₃ or SnO₂, from the density at the nucleus by a straight line that is fitted to the measured shifts of 27 sites. How well it ranks similar crystals hasn't been tested.", "Spin–orbit coupling is left out, which can move the gradients at and beside Sn. In our tests it moved some heavy elements' by next to nothing, and Bi's in Bi₂Se₃ by over half."], "values": {"sites": {"Sn": {"isomer_shift_mm_per_s": 1.83, "quadrupole_splitting_mm_per_s": -0.15, "Vzz_1e21_V_per_m2": 1.77, "asymmetry": 0, "Vzz_axis": "along c (towards a neighbouring Pd)"}}}, "structure": {"origin_choice": 2, "cell": {"a": 4.605, "c": 10.25}, "sites": [["Sr", "2c", 0.25, 0.25, 0.2528], ["Pd", "2a", 0.75, 0.25, 0], ["Pd", "2c", 0.25, 0.25, 0.6058], ["Ga", "2b", 0.75, 0.25, 0.5], ["Sn", "2c", 0.25, 0.25, 0.8673]], "relaxed_in": "r²SCAN", "starting_structure": "a calculated one from the Open Quantum Materials Database"}, "ground_state": {"method": "r²SCAN", "program": "dft", "energy_above_hull_meV_per_atom": 38, "magnetic_order": "none"}, "notes_on_the_results": {"notes": ["At Sn, a coarser mesh of k-points changes the quadrupole splitting by 0.01 mm/s.", "By Löwdin's projections, Sn's valence shell holds 1.35 s and 2.79 p electrons, of which the p orbital along the axis of Vzz holds 0.90 electrons, and the two across it 0.95 each on average. These counts move charge from anions to cations, so they compare only between sites with like neighbours, and to about 0.03 electron. In our tests an imbalance of under 0.2 electron followed the gradient poorly. In a few test crystals an s electron was worth about +3.6 mm/s of shift, and a p electron −0.4."]}, "run_times": {"this_property": ["r²SCAN single point with electric field gradients, 2 runs (10 atoms): 15 s (968 k-points) and 19 s (1,800 k-points) on 16 vCPUs (AMD EPYC).", "r²SCAN single point (10 atoms, 432 k-points): 39 s on 4 vCPUs (AMD EPYC).", "Together these used 12 vCPU-minutes."]}}